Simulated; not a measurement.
{"formula": "Tb4HfAl15", "space_group": "R-3m", "property": "a calculation that gave no result", "of": {"calculation": "a search for hops in a learned potential", "settings": {"ion": "Al", "by": "interstitial"}}, "method": {"name": "a search for hops in a learned potential, for the crystal as relaxed in r²SCAN", "program": "UPET 0.3.1, and our DFT code"}, "notes": ["The remaining notes are on the crystal's structure and ground state.", "Tb is calculated as trivalent, with its 4f electrons held in the core, so their moment and levels are left out. Its PAW file is pslibrary's, regenerated with an added f projector that was set by agreement with VASP.", "The ground state's values with spin–orbit coupling are our DFT code's without it, plus the changes that VASP finds in r²SCAN, since our DFT code can't add it with our PAW files that hold 4f electrons in the core."], "structure": {"cell": {"a": 6.01, "c": 35.789}, "sites": [["Tb", "6c", 0, 0, 0.131], ["Tb", "6c", 0, 0, 0.3997], ["Hf", "3a", 0, 0, 0], ["Al", "9e", 0.5, 0, 0], ["Al", "18h", 0.1523, 0.8477, 0.7309], ["Al", "18h", 0.1648, 0.8352, 0.2]], "relaxed_in": "r²SCAN", "starting_structure": "a calculated one from the Materials Project"}, "ground_state": {"method": "r²SCAN", "program": "our DFT code", "energy_above_hull_meV_per_atom": 38, "magnetic_order_without_4f_moments": "none"}, "notes_on_the_results": {"notes": ["No barrier is given for interstitial Al, since the search in the learned potential failed to reach the saddle of a hop that may decide the barrier. So DFT had no sound path to calculate. The search ran in the learned potential PET-OMat, in a supercell of 80 atoms that repeats every 12.0 Å, with the crystal's lattice held. The interstitial and its saddles were then relaxed again in a cell of 320 atoms (18.3 Å), whose energies are given. The interstitial can rest in several forms. Form A is at (0.33, 0.67, 0.17), with 6 Al at 2.66 Å and 8 Tb at 3.48 to 3.64 Å. Form B, which is 0.33 eV higher, is at (0.00, 0.00, 0.22), with 6 Al at 2.59 to 2.64 Å and 4 Tb at 3.03 to 3.47 Å. Form C, which is 1.44 eV higher, is a pair of Al atoms 2.42 Å apart that share one Al1 site. Energies are counted from the interstitial's lowest form. The interstitial's lowest hops are one from form C to form C, in which 3 atoms move together, by 1.20, 1.20 and 1.17 Å, with its saddle at 1.56 eV; one from form B to form C, in which 3 atoms move together, by 2.35, 2.18 and 1.20 Å, at 1.87 eV; one from form B to form C, in which 3 atoms move, but not in step, by 2.82, 2.42 and 1.20 Å, at 1.87 eV; one from form B to form C, in which 2 atoms move together, by 3.53 and 1.20 Å, at 2.67 eV; one from form A to form C, in which 3 atoms move, but not in step, by 4.29, 2.11 and 1.20 Å, at 2.67 eV. Of 7 candidate hops, 5 were followed to a saddle. As the potential relaxes them, without DFT, the hops that it followed to a saddle cross the crystal in the ab plane at 1.56 eV, which is at best an upper limit. That figure doesn't count as a value. Halfway along, and roughly relaxed by the potential in the smaller cell, one hop whose saddle wasn't reached lies at 0.27 eV (though its saddle is probably over 0.37). The search broke down there, so that is no result. Every barrier, place, length and energy here, but the perfect crystal's, comes from structures that the learned potential relaxed and DFT didn't. Fixed settings of the search for hops, unless a run says otherwise: BFGS relaxes the defect's forms to 0.015 eV/Å or for 150 steps, whichever comes first. Each hop is first relaxed halfway along, in up to 5 of the roomiest ways past the atoms in between. Only hops that may bear on a barrier, and a few more, get a band, by one of those ways. Another way gets one only if its middle lies below that band's top, so a lower way can be missed. A band starts with 5 to 9 images between its ends, and has springs of 1 eV/Å² and the improved tangent. FIRE moves it to 0.3 eV/Å or for 25 steps, and then, with its top image climbing and looser limits for the others, to 0.04 eV/Å or for 80 steps. A band that passes a resting place is split there. A top image that hasn't settled is then moved on its own, by BFGS. A hop is given up if its ends relax to other places, if over 0.12 eV/Å is left on its top image, or if an atom jumps over 2.2 Å between images. In a larger cell BFGS relaxes each form and saddle to 0.01 eV/Å or for 110 steps, with a saddle kept from moving along its unstable mode, or along its band if none is found. It counts as lost there if its fastest atom's distance to one of its 4 nearest neighbours changes by over 0.3 Å. Any band still running 120 minutes into the search is stopped, and so is any relaxation at 180 minutes. Fixed settings of the denser bands in PET-OMat: up to 12 hops that still have no saddle, and may decide the easiest path or the barrier that was asked for, get such bands from two starts, and keep the lower. Those have 7 to 35 images between their ends, whatever number the run has set, and springs of 5 eV/Å². FIRE moves them whole for up to 250 steps, and only then do their top images climb, by BFGS. They are given up 220 minutes into the search, and in this potential the search's other two limits on time are 180 minutes longer than usual. Within one search, any second potential only recalculates the energies, with no atom moved, and its figures aren't given here."]}, "run_times": {"this_calculation": ["The learned potential PET-OMat, relaxations and nudged elastic bands for an interstitial's hops, then single points of the smaller cell in MACE-MPA-0 (81 atoms, at least 5 paths, minima and saddles relaxed again with 321 atoms): 8.7 min on 16 vCPUs (AMD EPYC)."]}}